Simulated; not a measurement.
{"formula": "Cu3AsSSe3", "space_group": "I-42m", "property": "random alloy", "of": {"alloy": "Cu3As(S1-xSex)4", "x": 0.75}, "method": {"name": "r²SCAN on a special quasirandom cell of 96 atoms, at 0 K and without the entropy of mixing; the gap is HSE06's without spin–orbit coupling, self-consistent on one k-point, plus what a dense mesh adds in the end members, and with degenerate band edges averaged", "program": "The DFT code, and icet 4.0 for the arrangement", "known_error": "We have no test on such alloys, and in our tests on eight alloys of two metals, the mixing energy missed the measured or fitted one by 17 meV per atom on average, and by 48 in Cu–Au."}, "notes": ["Those differ slightly, which adds to the error of any difference between the runs, and can by itself fail a check.", "The distances are means over each shared site's 4 nearest atoms."], "values": {"band_gap_eV": null, "end_members_gaps_in_this_structure_eV": {"Cu3AsS4": 0.73}, "mixing_energy_meV_per_atom": 5.2, "interaction_parameter_eV_per_shared_site": 0.056, "formation_energy_eV_per_atom": -0.211, "density_g_per_cm3": 5.4, "volume_Å3_per_atom": 20.55, "volume_above_vegards_law_percent": 0.1, "mean_nearest_neighbour_distances_Å": {"Cu–S": 2.27, "Cu–Se": 2.39, "As–S": 2.33, "As–Se": 2.44}}, "structure": {"cell": {"a": 5.488, "c": 10.917}, "sites": [["Cu", "2a", 0, 0, 0], ["Cu", "4d", 0, 0.5, 0.25], ["As", "2b", 0, 0, 0.5], [{"S": 0.25, "Se": 0.75}, "8i", 0.2476, 0.2476, 0.1283]], "relaxed_in": "r²SCAN", "starting_structure": "one between the relaxed Cu3AsS4 and Cu3AsSe4, both begun in the structure of Cu3AsS4, which is a calculated one from the Materials Cloud three-dimensional crystals database, as copied in the data set Massive Atomic Diversity"}, "ground_state": {"method": "r²SCAN", "program": "dft", "energy_above_hull_meV_per_atom": 15}, "notes_on_the_results": {"notes": ["Its gap in HSE06 has no value. A band edge is unlike the end members', and varies so much between k-points that the gap can only be estimated. By HSE06's levels, and the semilocal ones at further k-points, there may be none.", "Cu3AsSe4 has no gap in this structure.", "Among measured and predicted phases the hull is of Cu3AsSe4 (I-42m), Cu9As4S12 (R3), CuSe (P-3m1) and As2Se3 (P2_1/c), and lies 10 meV per atom below the end members in this structure, from which the mixing energy is taken.", "The mixing energy takes the end members on the cell's own k-points, and would be 5.4 meV per atom with them on their usual meshes. In our tests on small cells of metals, the k-points left errors of up to 4 meV per atom in the mixing energy.", "The structure is the supercell's average, in Cu3AsS4's symmetry, and the atoms lie up to 0.19 Å from its sites. A learned potential took the relaxation's first steps, and DFT finished it.", "The formation energy is relative to fcc Cu, black As (not its usual form), trigonal Se and orthorhombic S₈."]}, "run_times": {"this_property": ["r²SCAN single point, 6 runs (8 atoms): from 9 s (245 k-points, light settings) to 17 s (75 k-points, spin-polarised) on 4 vCPUs, summing to 75 s.", "r²SCAN relaxation (8 atoms, 245 k-points, 5 steps): 10 s on 4 vCPUs (AMD EPYC 9R45).", "r²SCAN single point with band energies, 5 runs: from 7 s (8 atoms, 12 k-points, bands at 5 k-points) to 22 min (96 atoms, 1 k-point, bands at 12 k-points) on 4 vCPUs, summing to 23 min.", "r²SCAN single point with band energies (8 atoms, 400 k-points, bands at 463 k-points): 16 s on 16 vCPUs (AMD EPYC).", "The learned potential PET-MAD, first guess at the structure, which DFT may not use (8 atoms): 11 s on 4 vCPUs (Intel Xeon).", "r²SCAN single point, 7 runs (8 atoms): from 11 s (200 k-points, light settings) to 23 s (600 k-points) on 4 vCPUs (AMD EPYC), summing to 2.0 min.", "r²SCAN single point, 3 runs: from 24 s (8 atoms, 720 k-points) to 7.6 min (96 atoms, 60 k-points) on 16 vCPUs (AMD EPYC), summing to 8.7 min.", "r²SCAN relaxation (8 atoms, 245 k-points, 4 steps): 25 s on 4 vCPUs (AMD EPYC).", "r²SCAN relaxation (96 atoms, 2×2×2 k-mesh, 4 steps): 2.3 min on 16 vCPUs (AMD EPYC).", "r²SCAN single point with band energies, 3 runs (8 atoms, 245 k-points): from 14 s (bands at 12 k-points) to 33 s (bands at 114 k-points) on 4 vCPUs (AMD EPYC), summing to 62 s.", "r²SCAN single point with band energies (8 atoms, 245 k-points, bands at 392 k-points): 24 s on 16 vCPUs (AMD EPYC).", "The learned potential PET-MAD, relaxations of the shaken end members, with the choice of their supercell (96 atoms): 56 s on 4 vCPUs (Intel Xeon).", "HSE06 single point with band energies, 3 runs (8 atoms, bands at 5 k-points): from 22 s (12 k-points) to 37 s (5×5×5 k-mesh) on 16 vCPUs (Intel Xeon), summing to 93 s.", "HSE06 single point with band energies (8 atoms, 5×5×5 k-mesh, bands at 5 k-points): 91 s on 16 vCPUs (Intel Xeon).", "icet and the learned potential PET-MAD, search for a special quasirandom structure, and its relaxation to start DFT from (96 atoms): 55 s on 4 vCPUs (AMD EPYC).", "r²SCAN+SOC single point with band energies, 2 runs (8 atoms, 12 k-points, bands at 5 k-points): 16 to 38 s each on 4 vCPUs (Intel Xeon).", "HSE06 single point with unfolded bands (96 atoms, 1 k-point, bands at 3 k-points): 41 min on 32 vCPUs (AMD EPYC).", "HSE06 single point with unfolded bands (96 atoms, 1 k-point, bands at 2 k-points): 25 min on 60 vCPUs (Intel Xeon).", "r²SCAN+SOC single point with band energies (96 atoms, 1 k-point, bands at 1 k-point): 81 s on 16 vCPUs (AMD EPYC).", "Together these used 53 vCPU-hours.", "Its runs, timed or not, include those on its pure end members."]}}